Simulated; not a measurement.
{"material": "amorphous Ti₃₇Hf₃₆Al₂₇ oxide", "family": "amorphous high-κ oxides", "design": {"base": "Hf", "second": "Al", "second_percent": 27, "third": "Ti", "third_percent": 37, "fourth": null, "fourth_percent": 0, "nitrogen": 0}, "nominal_atomic_percent": {"Al": 9.42, "Hf": 12.57, "O": 65.1, "Ti": 12.91}, "method": "One cell of this glass, which learned potentials quenched from the melt and DFT then relaxed. One cell's values scatter about the glass's. Springs kept the hot anions from pairing. So fast a quench leaves more disorder than a real glass has, and the composition may really crystallise or unmix. VASP then calculated the cells in r²SCAN+rVV10 at one k-point, without spin. A cell counts as relaxed if no force is over 0.15 eV/Å. A learned potential proposes how the ions follow a strain or a field, and directions in which it slides are pinned. That can leave one cell's modulus a fifth too high. The moduli are Voigt's averages, an upper bound. Neighbours are counted within 1.32 times the cation's usual distance to its three nearest anions, and their means are over the cations. The mean bond length averages each kind of bond's median. The formation energy is from the elements' crystals and molecules, whose runs had their own cutoff and k-meshes, with no correction. The electrons' responses are plain r²SCAN's. The spectrum is of independent electrons on a finer mesh, with the empty bands raised by HSE06's shift. Tauc's line is fitted where α is 30,000 to 200,000 per cm, and no gap is given where it ends well below the cells' lowest transitions. The index is at 633 nm, from ε∞ in a finite field, with that spectrum's dispersion.", "check_against_measurements": {"summary": "Against measurements on dense films and bulk glasses of oxides and oxynitrides, this method's mean error, and its root-mean-square error in a change, were: density 1% low and 5% (45 cases); Young's modulus 18% low and 21% (29 cases); index 1% high and 3% (34 cases); dielectric constant κ 3% low and 37% (76 cases); Tauc gap 13% low and 23% (31 cases, and 1 with no value). Over amorphous materials of all sorts, they were 1% high and 2% for 50 bond lengths, and 1% high and 13% for 53 coordination numbers. No formation energy or thermal conductivity was compared.", "properties": {"density": {"bar": "met", "least_change_taken_as_resolved": "12%"}, "Young's modulus": {"bar": "missed, with an error in a change of 21% (23% among films), against a bar of 11% and 64% for predicting no change", "least_change_taken_as_resolved": "26%"}, "refractive index": {"bar": "missed, with an error in a change of 4.1% among films, against a bar of 3.5% and 19% for predicting no change", "least_change_taken_as_resolved": "7%"}, "dielectric constant κ": {"bar": "missed, with an error in a change of 37% (45% among films), against a bar of 15% and 90% for predicting no change", "least_change_taken_as_resolved": "57%"}, "Tauc gap": {"bar": "missed, with an error in a change of 23%, against a bar of 9% and 39% for predicting no change", "least_change_taken_as_resolved": "26%"}, "mean bond length": {"bar": "missed, with an error in a change of 2.7% among films, against a bar of 2% and 22% for predicting no change", "least_change_taken_as_resolved": "4%"}, "mean coordination number": {"bar": "missed, with an error in a change of 13% (15% among films), against a bar of 10% and 69% for predicting no change", "least_change_taken_as_resolved": "17%"}}}, "atoms_in_the_cell": {"Al": 8, "Hf": 12, "O": 64, "Ti": 14}, "density_g_per_cm3": 5.69, "youngs_modulus_gpa": 127.584, "mean_coordination": 5.5, "mean_bond_length_angstrom": 1.967, "formation_energy_ev_per_atom": -3.426, "static_dielectric_constant": 17.56, "refractive_index": 2.103, "tauc_gap_ev": 4.121, "bulk_modulus_gpa": 107.17, "shear_modulus_gpa": 49.011, "electronic_dielectric_constant": 4.242, "hse06_gap_between_levels_at_gamma_ev": 3.981, "failures": [], "structure_from_the_learned_potential": {"cubic_cell_side_angstrom": 10.585, "positions_angstrom": {"Al": [[4.041, 2.162, 0.983], [0.344, 6.804, 5.661], [3.333, 9.737, 9.054], [0.196, 6.258, 2.434], [5.312, 5.67, 2.058], [7.928, 4.179, 2.212], [1.843, 0.401, 0.194], [6.709, 2.93, 6.237]], "Hf": [[6.032, 8.432, 8.42], [4.501, 1.976, 8.533], [9.355, 3.901, 7.305], [3.161, 8.071, 1.588], [6.512, 0.93, 3.18], [1.988, 0.33, 3.534], [4.541, 3.373, 4.08], [0.571, 9.973, 6.533], [7.489, 5.884, 10.035], [8.006, 0.322, 6.9], [5.796, 8.283, 5.027], [9.716, 9.164, 3.653]], "O": [[2.894, 4.311, 5.06], [5.421, 4.236, 5.763], [8.086, 7.528, 8.695], [5.7, 10.09, 4.298], [3.605, 3.459, 10.417], [0.594, 7.213, 9.441], [8.612, 4.516, 5.188], [5.116, 7.442, 1.742], [7.194, 7.896, 3.515], [10.516, 2.595, 3.333], [7.977, 2.503, 2.688], [0.944, 4.205, 9.305], [7.768, 0.017, 8.901], [7.729, 7.02, 1.025], [9.198, 5.268, 9.075], [6.511, 8.826, 10.354], [10.237, 5.72, 6.909], [3.084, 2.347, 7.149], [6.179, 2.224, 4.687], [9.205, 10.035, 5.546], [6.688, 9.241, 6.676], [6.91, 6.507, 5.737], [5.373, 1.645, 10.443], [8.189, 0.869, 0.526], [1.985, 6.853, 2.648], [2.579, 1.282, 1.538], [5.089, 2.318, 2.379], [6.668, 5.106, 3.053], [10.122, 7.856, 2.268], [8.252, 4.268, 0.512], [8.375, 2.244, 6.366], [0.228, 0.11, 2.562], [9.419, 2.687, 8.94], [3.966, 4.903, 2.854], [0.709, 5.574, 4.193], [2.317, 9.244, 7.587], [4.939, 4.032, 8.31], [6.053, 10.236, 1.598], [9.914, 0.366, 7.793], [4.806, 7.325, 6.755], [2.901, 5.832, 8.439], [10.282, 2.297, 0.7], [0.355, 3.401, 5.995], [8.343, 10.578, 2.987], [10.521, 8.088, 6.943], [1.357, 0.937, 5.487], [2.141, 6.907, 5.846], [3.149, 9.493, 2.92], [0.409, 5.297, 0.906], [3.149, 1.945, 4.236], [2.609, 9.347, 0.155], [7.337, 4.375, 7.423], [9.254, 5.173, 2.901], [5.871, 6.292, 8.818], [6.081, 1.682, 7.333], [4.059, 8.106, 8.984], [0.94, 9.229, 4.593], [9.425, 7.267, 4.73], [3.127, 6.216, 0.323], [0.234, 0.008, 10.259], [4.277, 7.123, 4.228], [5.718, 5.103, 0.44], [5.069, 10.34, 8.795], [2.842, 0.873, 9.378]], "Ti": [[6.708, 8.375, 1.641], [8.028, 6.175, 4.312], [9.469, 1.43, 2.163], [2.832, 6.038, 4.189], [3.083, 7.393, 7.488], [6.537, 0.189, 10.386], [9.796, 7.01, 8.263], [10.193, 4.017, 4.342], [9.446, 0.913, 9.643], [10.08, 3.892, 10.398], [4.301, 5.002, 9.748], [5.888, 5.434, 7.04], [2.114, 2.657, 5.764], [1.554, 5.794, 9.997]]}}, "structure_relaxed_by_dft": {"cubic_cell_side_angstrom": 10.574, "positions_angstrom": {"Al": [[4.016, 2.178, 0.98], [0.346, 6.787, 5.662], [3.329, 9.72, 9.05], [0.195, 6.252, 2.434], [5.323, 5.688, 2.063], [7.922, 4.163, 2.213], [1.839, 0.398, 0.192], [6.702, 2.934, 6.225]], "Hf": [[6.044, 8.421, 8.425], [4.506, 1.944, 8.497], [9.34, 3.893, 7.291], [3.19, 8.069, 1.597], [6.494, 0.94, 3.157], [1.976, 0.34, 3.533], [4.534, 3.379, 4.073], [0.566, 9.955, 6.513], [7.482, 5.861, 10.025], [7.979, 0.317, 6.869], [5.79, 8.273, 5.02], [9.689, 9.146, 3.64]], "O": [[2.874, 4.311, 5.039], [5.379, 4.22, 5.785], [8.072, 7.503, 8.695], [5.725, 10.089, 4.305], [3.558, 3.518, 10.479], [0.619, 7.196, 9.425], [8.615, 4.513, 5.187], [5.147, 7.458, 1.768], [7.208, 7.888, 3.53], [10.516, 2.559, 3.348], [7.98, 2.488, 2.686], [0.953, 4.2, 9.288], [7.748, 0.0, 8.873], [7.713, 7.014, 1.019], [9.195, 5.25, 9.065], [6.527, 8.837, 10.354], [10.222, 5.713, 6.906], [3.092, 2.365, 7.133], [6.18, 2.241, 4.669], [9.183, 10.023, 5.515], [6.685, 9.209, 6.675], [6.892, 6.479, 5.728], [5.345, 1.672, 10.423], [8.169, 0.879, 0.504], [1.974, 6.872, 2.644], [2.564, 1.282, 1.539], [5.075, 2.327, 2.372], [6.671, 5.103, 3.057], [10.067, 7.83, 2.251], [8.255, 4.261, 0.517], [8.372, 2.245, 6.353], [0.215, 0.096, 2.554], [9.406, 2.675, 8.934], [3.972, 4.928, 2.86], [0.712, 5.567, 4.187], [2.313, 9.234, 7.579], [4.959, 3.992, 8.352], [6.003, 10.246, 1.578], [9.888, 0.353, 7.764], [4.807, 7.304, 6.751], [2.92, 5.809, 8.432], [10.278, 2.312, 0.722], [0.351, 3.402, 5.993], [8.309, 10.529, 2.924], [10.507, 8.072, 6.941], [1.358, 0.935, 5.492], [2.139, 6.898, 5.848], [3.15, 9.5, 2.926], [0.421, 5.286, 0.914], [3.14, 1.948, 4.228], [2.62, 9.342, 0.16], [7.323, 4.366, 7.4], [9.247, 5.161, 2.901], [5.867, 6.282, 8.81], [6.079, 1.655, 7.295], [4.062, 8.091, 8.975], [0.933, 9.217, 4.586], [9.426, 7.254, 4.736], [3.141, 6.259, 0.33], [0.221, 0.019, 10.258], [4.26, 7.145, 4.224], [5.725, 5.11, 0.454], [5.065, 10.325, 8.794], [2.838, 0.874, 9.364]], "Ti": [[6.744, 8.396, 1.646], [8.027, 6.169, 4.3], [9.458, 1.401, 2.138], [2.821, 6.036, 4.178], [3.082, 7.375, 7.491], [6.515, 0.208, 10.371], [9.791, 6.996, 8.26], [10.189, 3.994, 4.332], [9.419, 0.895, 9.597], [10.079, 3.882, 10.381], [4.304, 4.996, 9.753], [5.869, 5.435, 7.031], [2.106, 2.657, 5.754], [1.566, 5.779, 10.007]]}}, "run_times": ["melt and quench on the learned potential PET-MAD-S 1.6 (with VASP's single points, to correct its pressure), 6 runs (98 to 103 atoms): 3,355 to 3,997 s each on 4 vCPUs (Intel Xeon).", "r²SCAN+rVV10 relaxation in VASP, 6 runs (98 to 103 atoms): 530 to 2,809 s each on 16 vCPUs (AMD EPYC).", "r²SCAN response to a field in VASP, 4 runs (98 to 103 atoms): 1,004 to 3,064 s each on 16 vCPUs (AMD EPYC, Intel Xeon).", "r²SCAN+rVV10 force constants in VASP, 4 runs (98 to 103 atoms): 624 to 1,112 s each on 16 vCPUs (AMD EPYC).", "r²SCAN+rVV10 elastic constants in VASP, 6 runs (98 to 103 atoms): 994 to 2,118 s each on 16 vCPUs (AMD EPYC).", "HSE06 levels in VASP, 4 runs (98 to 103 atoms): 188 to 284 s each on 16 vCPUs (AMD EPYC).", "r²SCAN optical spectrum in VASP, 4 runs (98 to 103 atoms): 661 to 1,071 s each on 16 vCPUs (AMD EPYC, Intel Xeon)."]}